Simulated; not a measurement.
{"formula": "Fe10AlB3", "space_group": "Fm-3m", "property": "magnetic ground state among collinear orders", "method": {"name": "r²SCAN", "program": "dft", "known_error": "On metals of V to Ni other than oxides and halides in our tests, it told rightly whether a magnet has a net moment or is an antiferromagnet in 82 of 96, made strong magnets' net moments 14% too large on average, and gave moments to 13 of 22 that have no magnetic order. Its competing phases and elements may have used any of our builds. Put on one zero, their energies agreed within 0.13 meV per atom in nine of ten, but about one magnetic run in fifty ended in another state."}, "notes": ["The moments are spins alone, and a site's is that within a sphere whose radius is about 0.4 of its atom's shortest bond.", "A label such as Fe1 counts that element's sites, in the structure's order.", "Moments that are too large can reverse the polarisation's sign, as they do in iron.", "r²SCAN puts the magnetic metals Cr, Fe and Co too low in energy beside many of their compounds, so one that has been made can seem unstable, most of all where that element is among its competing phases.", "In our tests r²SCAN made most magnetic metals' net moments too large, a few by over half. A weak moment can be several times too large, and even a large one may not be real."], "caution": "Some of these results are doubtful; see the notes after them.", "structure": {"cell": {"a": 10.638}, "sites": [["Fe", "32f", 0.3852, 0.3852, 0.3852], ["Fe", "48h", 0, 0.1697, 0.1697], ["Al", "8c", 0.25, 0.25, 0.25], ["B", "24e", 0.2735, 0, 0]], "relaxed_in": "r²SCAN", "starting_structure": "a calculated one from the Alexandria database"}, "values": {"magnetic_order": "ferromagnetic", "kind_of_order_is_decided_in_this_method": true, "net_moment_μB_per_formula_unit": 23.43, "magnetisation_T": 1.81, "site_moments_μB": {"Fe1": 2.23, "Fe2": 2.58, "Al": -0.11, "B": -0.22}, "spin_polarisation_at_fermi_level_percent": -30, "list_of_orders": [{"order": "parallel spins", "energy_meV_per_magnetic_atom": 0}, {"order": "spins opposed in none of the Fe2–Fe2 pairs at 2.42 Å, half of the Fe1–Fe1 pairs at 2.44 Å and 1/4 of the Fe1–Fe2 pairs at 2.66 Å", "energy_meV_per_magnetic_atom": 201}, {"order": "spins opposed in all of the Fe2–Fe2 pairs at 2.42 Å, 1/3 of the Fe1–Fe1 pairs at 2.44 Å and half of the Fe1–Fe2 pairs at 2.66 Å", "energy_meV_per_magnetic_atom": 220}]}, "ground_state": {"method": "r²SCAN", "program": "dft", "energy_above_hull_meV_per_atom": 90}, "notes_on_the_results": {"notes": ["By their coarse meshes of k-points, the list's energies can be several meV off.", "The polarisation is averaged over about 0.1 eV, and is negative since it favours the minority spin.", "This is the lowest state found from 16 collinear starts. The list's distances and energies, per Fe, are from rougher runs with fewer k-points, on the structure relaxed from parallel spins. With the two compared states relaxed and with the full k-points, the best other state lies 181 meV per Fe higher. The list leaves out further states, from +256 up."]}}